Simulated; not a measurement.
{"reaction": "Ag(hfac)(NH3) → Ag(hfac) + NH3", "what": "Loss of NH3 from ammine(hexafluoroacetylacetonato)silver as a neutral molecule, in the gas", "ligands": {"hfac": "hexafluoroacetylacetonato", "NH3": "ammine"}, "about": "Each species is calculated as one uncharged molecule in vacuum, in its lowest form found, whatever its form in a real solid, liquid or vapour. Molecules are chosen to fill series, and some have never been made.", "series": ["Loss of L from Ag(hfac)L as a neutral molecule, in the gas"], "method": {"program": "The DFT code, in Gaussian basis sets, with all electrons and scalar relativity (X2C).", "structures": "Shapes, conformers and spins were searched with the learned potential OrbMol-v2. The lowest few of each spin were then relaxed in PBE0-D3(BJ), which also gave the harmonic vibrations. That used x2c-TZVPPall on C and H, and the energies' basis on other atoms.", "energies": "Single points on those structures, each with a search for lower electronic states, in x2c-TZVPPall (quadruple zeta from K on) with added diffuse functions, and with no counterpoise correction. Open shells are unrestricted, and so is a singlet where that lowers it. Each species has the spin that is lowest in ωB97M-V, which is the main method. ωB97M(2) is a double hybrid. Its second-order term can fail badly for a partly filled d shell, above all in the first row.", "CCSD(T)": "On restricted Hartree–Fock orbitals, in x2c-TZVPPall, plus MP2's change on going to x2c-QZVPPall with added diffuse functions. Hf to Hg instead have cc-pwCVTZ-PP and cc-pwCVQZ-PP, with core potentials. The valence is correlated, with any shells just under it, and the rest is frozen. It isn't extrapolated to a complete basis.", "thermal_terms": "An ideal gas at 1 bar, of rigid rotors with PBE0-D3(BJ)'s unscaled harmonic vibrations. The entropy of modes under about 100 cm⁻¹ is damped by Grimme's formula. Only one conformer counts, so entropies and free energies of floppy molecules are rough. All the methods share these terms, and the spin–orbit shift.", "charges_and_bond_orders": "Intrinsic charges and spin populations come from the DFT code's own form of intrinsic atomic orbitals, and bond orders are Wiberg–Mayer indices in similar orbitals.", "spin_orbit_coupling": "Its shift is that of self-consistent two-component PBE0, in a triple-zeta basis with spin–orbit core potentials on heavy atoms. A light degenerate radical has its first-order lowering instead, and a free F, Cl or Br atom has its hydride's shift plus that lowering (an atom's from the DFT code's built-in PBE atom)."}, "check_against_measurements": "This reaction counts as unchecked, as the check had too few cases like it. On 25 measured binding enthalpies of neutral ligands (mostly CO on transition metals, and amines and ethers on group 13), ωB97M-V is off by a mean of 13 kJ/mol (12%), and misses the marks that were set beforehand.", "check_of_the_search": "Of 139 random reactions that were searched again, with 2.5 times the effort and other random starts, 0 of 263 species and 2 of 32 saddles came out over 4 kJ/mol lower. The largest fall in a barrier was 41 kJ/mol (13%). The reaction enthalpies moved by a mean of 0.1 kJ/mol (0.04%). That leaves out 1 whose repeat hadn't ended.", "products_less_reactants": {"enthalpy_at_298_K_kJ_per_mol": {"ωB97M-V": 100.1, "PBE0-D3(BJ)": 106.3, "r²SCAN-D4": 115.3, "ωB97M(2)": 107.8, "CCSD(T)": 107.1}, "agreement": "The 5 values agree on its sign. They span 15 kJ/mol, or 15% of ωB97M-V's.", "its_parts_kJ_per_mol": {"ωB97M-V electronic energy": 108.7, "spin–orbit shift": 0.3, "PBE0-D3(BJ) zero-point energy": -9.8, "heating to 298 K": 1.0}, "PBE0-D3(BJ)_entropy_at_298_K_J_per_mol_K": 124, "ωB97M-V_Gibbs_energy_at_1_bar_kJ_per_mol": {"298 K": 63, "500 K": 35, "700 K": 8}, "D3(BJ)_dispersion's_part_of_PBE0's_value_kJ_per_mol": 5.0}, "the_broken_bond_in_PBE0-D3(BJ)": {"ligand": "NH3", "distances_Å": {"Ag–N": 2.179}, "bond_order": 0.33, "relaxed_force_constant_N_per_m": 94, "ligand's_intrinsic_charge_e": 0.16, "ligand's_Bader_charge_e": 0.17, "electronic_energy_to_part_the_unrelaxed_fragments_kJ_per_mol": 121, "their_relaxation_afterwards_kJ_per_mol": {"the rest": -6, "the ligand": 0}}, "ceilings_on_the_rate": {"method": "A rough ceiling, as no path was searched: the equilibrium constant, times the rate at which the two products would rejoin if every collision of hard spheres 5 Å across did so, and at most kT/h. A barrier to rejoining, a change of spin or the need to line up makes the real rate lower, perhaps by powers of ten. It's the forward rate alone, in the high-pressure limit, so a small molecule at a reactor's pressure can be far slower, and a surface far faster. The rates aren't checked against measurements, and an error of 10 kJ/mol changes one 8-fold at 300 °C. The methods share their entropies, whose error can be tenfold too, and isn't in the spread.", "200 °C": {"log10_of_the_rate_per_s": {"ωB97M-V": 5.7, "PBE0-D3(BJ)": 5.0, "r²SCAN-D4": 4.0, "ωB97M(2)": 4.8, "CCSD(T)": 4.9}, "spread_across_methods_in_powers_of_ten": 1.7, "in_ωB97M-V": {"set_by": "the products' parting", "ΔH_kJ_per_mol": 98, "log10_of_the_prefactor_of_exp(−ΔH/RT)_per_s": 16.5}}, "300 °C": {"log10_of_the_rate_per_s": {"ωB97M-V": 7.6, "PBE0-D3(BJ)": 7.1, "r²SCAN-D4": 6.2, "ωB97M(2)": 6.9, "CCSD(T)": 7.0}, "spread_across_methods_in_powers_of_ten": 1.4, "in_ωB97M-V": {"set_by": "the products' parting", "ΔH_kJ_per_mol": 97, "log10_of_the_prefactor_of_exp(−ΔH/RT)_per_s": 16.5}}, "400 °C": {"log10_of_the_rate_per_s": {"ωB97M-V": 9.0, "PBE0-D3(BJ)": 8.5, "r²SCAN-D4": 7.8, "ωB97M(2)": 8.4, "CCSD(T)": 8.5}, "spread_across_methods_in_powers_of_ten": 1.2, "in_ωB97M-V": {"set_by": "the products' parting", "ΔH_kJ_per_mol": 96, "log10_of_the_prefactor_of_exp(−ΔH/RT)_per_s": 16.4}}}, "species": [{"species": "Ag(hfac)(NH3)", "name": "ammine(hexafluoroacetylacetonato)silver", "formula": "C5H4AgF6NO2", "spin": "singlet", "starts_relaxed": {"by the learned potential": 40, "by DFT, until clearly higher": 4}, "in_PBE0-D3(BJ)": {"bonds_to_the_centre": [{"ligand": "hfac", "count": 1, "binds": "by 2 of its 2 possible donor atoms", "distances_Å": {"Ag–O": [2.149, 2.353]}, "sum_of_those_bonds'_orders": 0.36, "ligand's_intrinsic_charge_e": -0.81}, {"ligand": "NH3", "count": 1, "distances_Å": {"Ag–N": 2.179}, "bond_order": 0.33, "relaxed_force_constant_N_per_m": 94, "ligand's_intrinsic_charge_e": 0.16}], "angles_degrees": {"N–Ag–O": [115, 162], "O–Ag–O": [84]}, "centre's_charge_e": {"intrinsic": 0.66, "Bader": 0.63}, "dipole_moment_D": 9.12, "highest_filled_level_eV": -6.86, "orbital_gap_eV": 5.16, "zero_point_energy_kJ_per_mol": 274.8, "entropy_at_298_K_J_per_mol_K": 558, "strongest_harmonic_infrared_bands_[cm⁻¹,km/mol]": [[1185, 811], [1227, 438], [1282, 378], [1588, 462], [1725, 445]], "atoms_Å": "Ag 0.000 0.000 0.000; F 0.557 4.031 -3.687; C -0.289 3.256 -3.002; F -1.042 2.601 -3.891; F -1.094 4.062 -2.303; C 0.411 2.256 -2.060; O -0.408 1.547 -1.435; C 1.801 2.273 -2.030; C 2.591 1.433 -1.231; C 4.124 1.602 -1.336; F 4.633 1.919 -0.141; F 4.687 0.455 -1.726; F 4.506 2.549 -2.198; O 2.246 0.553 -0.433; H 2.304 2.982 -2.666; N -0.282 -1.596 1.457; H -0.805 -1.290 2.268; H 0.623 -1.917 1.780; H -0.768 -2.393 1.066"}}, {"species": "Ag(hfac)", "name": "(hexafluoroacetylacetonato)silver", "formula": "C5HAgF6O2", "spin": "singlet", "spins_tried": ["singlet", "triplet"], "starts_relaxed": {"by the learned potential": 30, "by DFT, until clearly higher": 5}, "in_PBE0-D3(BJ)": {"bonds_to_the_centre": [{"ligand": "hfac", "count": 1, "binds": "by 2 of its 2 possible donor atoms", "distances_Å": {"Ag–O": [2.201, 2.201]}, "sum_of_those_bonds'_orders": 0.43, "ligand's_intrinsic_charge_e": -0.78}], "angles_degrees": {"O–Ag–O": [90]}, "centre's_charge_e": {"intrinsic": 0.79, "Bader": 0.75}, "dipole_moment_D": 4.75, "highest_filled_level_eV": -7.44, "orbital_gap_eV": 4.45, "zero_point_energy_kJ_per_mol": 174.4, "entropy_at_298_K_J_per_mol_K": 490, "strongest_harmonic_infrared_bands_[cm⁻¹,km/mol]": [[1191, 674], [1233, 418], [1286, 344], [1548, 425], [1709, 413]], "atoms_Å": "Ag 0.000 0.000 0.000; F 0.811 1.097 5.278; C 1.409 0.657 4.170; F 1.887 -0.562 4.426; F 2.444 1.461 3.922; C 0.475 0.608 2.939; O 1.060 0.189 1.920; C -0.845 1.024 3.128; C -1.854 1.063 2.161; C -3.243 1.563 2.616; F -4.158 0.613 2.410; F -3.295 1.901 3.906; F -3.596 2.635 1.904; O -1.836 0.755 0.952; H -1.114 1.347 4.119"}}, {"species": "NH3", "name": "ammonia", "formula": "H3N", "smiles": "N", "spin": "singlet"}], "run_times": ["search over shapes, conformers and spins, with the learned potential OrbMol-v2, 3 runs (4 to 19 atoms): 11 to 82 s each on 4 vCPUs (AMD EPYC, Intel Xeon).", "PBE0-D3(BJ) relaxations and vibrations, in the DFT code (19 atoms): 716 s on 16 vCPUs (AMD EPYC).", "single points in four functionals, with PBE0's charges and bond orders, in the DFT code (19 atoms): 171 s on 16 vCPUs (AMD EPYC).", "PBE0-D3(BJ) relaxations and vibrations, in the DFT code (15 atoms): 1,056 s on 8 vCPUs (AMD EPYC).", "single points in four functionals, with PBE0's charges and bond orders, in the DFT code (15 atoms): 303 s on 8 vCPUs (AMD EPYC).", "PBE0-D3(BJ) relaxations and vibrations, in the DFT code (4 atoms): 7 s on 4 vCPUs (AMD EPYC).", "single points in four functionals, with PBE0's charges and bond orders, in the DFT code (4 atoms): 15 s on 4 vCPUs (AMD EPYC).", "PBE0 single points without and with spin–orbit coupling, in the DFT code, 2 runs (15 to 19 atoms): 24 to 48 s each on 8 vCPUs (AMD EPYC).", "CCSD(T) in a triple-zeta basis, and MP2 in a quadruple-zeta one, in the DFT code, 2 runs (15 to 19 atoms): 35 to 37 s each on one H200.", "PBE0 single points without and with spin–orbit coupling, in the DFT code (4 atoms): 3 s on 4 vCPUs (AMD EPYC).", "CCSD(T) in a triple-zeta basis, and MP2 in a quadruple-zeta one, in the DFT code (4 atoms): 3 s on 4 vCPUs (AMD EPYC).", "PBE0-D3(BJ) single points of the two unrelaxed fragments, in the DFT code (15 atoms): 45 s on 8 vCPUs (AMD EPYC)."]}